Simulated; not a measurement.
{"formula": "Ba2AuGe", "space_group": "Cmcm", "property": "relaxed structure and formation energy", "method": {"name": "r²SCAN", "program": "dft", "known_error": "On alloys and other crystals with few anions or none in our tests, it missed measured formation enthalpies by 0.05 eV per atom and volumes by 1.5% on average. Its competing phases and elements may have used any of our builds. Put on one zero, their energies agreed within 0.13 meV per atom in nine of ten, but about one magnetic run in fifty ended in another state."}, "notes": ["A learned potential took the relaxation's first steps, and DFT finished it. No distortion of lower symmetry was looked for, except any that an order of spins or orbitals brings, so the crystal may be unstable against one.", "The values with spin–orbit coupling rest on a further run, with no atom moved. All the others leave it out.", "The hull is built from a list of measured and predicted phases of these elements, in the same method. Most of those were relaxed by a learned potential and then loosely by DFT, which in a few left the potential's cell as it was.", "In our tests the cohesive energies of 22 transition metals missed by 0.4 eV per atom on average, and a compound carries its elements' errors in proportion.", "The states at the Fermi level are averaged over about 0.1 eV.", "A label such as Ba1 counts that element's sites, in the structure's order.", "The formation energy is relative to bcc Ba, fcc Au and diamond Ge.", "Our list of phases has no other structure of this formula, so none was compared."], "values": {"formation_energy_eV_per_atom": -0.701, "energy_above_hull_meV_per_atom": 53, "cohesive_energy_eV_per_atom": 3.54, "band_gap_eV": 0.0, "states_at_fermi_level_per_eV_per_atom": 0.56, "unenhanced_sommerfeld_coefficient_mJ_per_K2_per_mol_of_atoms": 1.32, "density_g_per_cm3": 6.33, "volume_Å3_per_atom": 35.69, "magnetic_order": "none", "formation_energy_with_spin_orbit_eV_per_atom": -0.694, "band_gap_with_spin_orbit_eV": 0.0, "states_at_fermi_level_with_spin_orbit_per_eV_per_atom": 0.57, "dimensions_of_bonding": 3, "is_polar": false, "nearest_neighbours_Å": {"Ge–Ge": 2.69, "Ba–Au": 3.25}, "neighbours": {"Ba1": "1 Au at 3.28 Å and 6 Ge (4 at 3.44 and 2 at 3.48 Å)", "Ba2": "5 Au (1 at 3.25 and 4 at 3.32 Å) and 1 Ge at 4.08 Å", "Au": "6 Ba (1 at 3.25, 1 at 3.28 and 4 at 3.32 Å) [octahedron, angles 84 to 96°]", "Ge": "2 Ge at 2.69 Å (111° apart) and 7 Ba (4 at 3.44, 2 at 3.48 and 1 at 4.08 Å)"}, "lowest_mixture_of_other_formulas": [{"formula": "BaAu", "space_group": "Pnma", "share_of_atoms": 0.5, "formation_energy_eV_per_atom": -0.789, "structure_is_from": "the Materials Project"}, {"formula": "BaGe", "space_group": "Cmcm", "share_of_atoms": 0.5, "formation_energy_eV_per_atom": -0.719, "structure_is_from": "the Materials Project"}], "energy_above_that_mixture_meV_per_atom": 53}, "structure": {"cell": {"a": 4.944, "b": 26.1, "c": 4.425}, "sites": [["Ba", "4c", 0, 0.0643, 0.25], ["Ba", "4c", 0, 0.3145, 0.25], ["Au", "4c", 0, 0.19, 0.25], ["Ge", "4c", 0, 0.4706, 0.25]], "relaxed_in": "r²SCAN", "before_relaxation": {"source": "a calculated one from the Alexandria database", "space_group": "Cmcm", "cell": {"a": 4.982, "b": 26.478, "c": 4.462}, "sites": [["Ba", "4c", 0, 0.0644, 0.25], ["Ba", "4c", 0, 0.3144, 0.25], ["Au", "4c", 0, 0.19, 0.25], ["Ge", "4c", 0, 0.4704, 0.25]]}}, "notes_on_the_results": {"notes": ["No moments survive from a start with parallel spins."]}, "run_times": {"relaxation_and_ground_state": ["The learned potential PET-MAD, first guess at the structure, which DFT may not use (8 atoms): 8 s on 4 vCPUs (Intel Xeon).", "r²SCAN single point, 3 runs (8 atoms): from 5 s (120 k-points, light settings) to 17 s (30 k-points, spin-polarised) on 4 vCPUs (AMD EPYC), summing to 38 s.", "r²SCAN relaxation, 2 runs (8 atoms): 12 s (320 k-points, 4 steps) and 15 s (144 k-points, 6 steps) on 16 vCPUs (AMD EPYC).", "r²SCAN single point with band energies (8 atoms, 168 k-points, bands at 166 k-points): 14 s on 16 vCPUs (AMD EPYC).", "r²SCAN single point with density of states (8 atoms, 72 k-points, 576-point k-mesh for the density of states): 14 s on 16 vCPUs (AMD EPYC).", "r²SCAN+SOC single point with density of states (8 atoms, 72 k-points, 576-point k-mesh for the density of states): 32 s on 16 vCPUs (AMD EPYC).", "Together these used 26 vCPU-minutes."]}}